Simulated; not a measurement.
{"formula": "MgCoZn12", "space_group": "C2/m", "property": "Bader charges", "method": {"name": "r²SCAN, with Bader's analysis of the density", "program": "our DFT code", "known_error": "In our tests on over 100 crystals, our DFT code's and VASP's mean charges of an element differed by 0.01 e in the median, and by about 0.3 e at most, in perchlorates, where our DFT code's match a calculation with all the electrons."}, "notes": ["Sites are numbered by element in the order of the structure's list, and are given only where an element's atoms differ by 0.05 e or more.", "A Bader charge is not an oxidation state: in a salt it's usually smaller, and in an alloy it also counts how the atoms share the space.", "Our own script averages the atoms' charges, and gives any maximum of the density on a bond between two like atoms of a non-metal or metalloid to those atoms.", "Electrons between the atoms, as in an electride, count as an atom's unless the density has a maximum there.", "The remaining notes are on the crystal's structure and ground state.", "r²SCAN puts the magnetic metals Cr, Fe and Co too low in energy beside many of their compounds, so one that has been made can seem unstable, most of all where that element is among its competing phases."], "structure": {"cell": {"a": 10.662, "b": 7.154, "c": 5.378, "beta": 103.56}, "sites": [["Mg", "2a", 0, 0, 0], ["Co", "2c", 0, 0, 0.5], ["Zn", "4i", 0.2234, 0, 0.3873], ["Zn", "4i", 0.384, 0, 0.0523], ["Zn", "8j", 0.0753, 0.3051, 0.3326], ["Zn", "8j", 0.1798, 0.1846, 0.7907]], "relaxed_in": "r²SCAN", "starting_structure": "a calculated one, made by putting other elements into a structure from the Materials Project or the Crystallography Open Database and relaxing it with the learned potential PET-OMat"}, "values": {"mean_charges_e": {"Mg": 1.56, "Co": -0.66, "Zn": -0.07}, "charges_of_unlike_sites_e": {"Zn1": -0.07, "Zn2": -0.07, "Zn3": -0.05, "Zn4": -0.1}, "mean_basin_volumes_Å3": {"Mg": 5.9, "Co": 14.5, "Zn": 14.9}}, "ground_state": {"method": "r²SCAN", "program": "our DFT code", "energy_above_hull_meV_per_atom": 35, "magnetic_order": "none"}, "run_times": {"this_property": ["Our DFT code, r²SCAN single point with Bader charges (14 atoms, 432 k-points): 26 s on 16 vCPUs (AMD EPYC)."]}}